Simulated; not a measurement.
{"formula": "TlTaV2O8", "space_group": "Pnma", "property": "relaxed structure and formation energy", "method": {"name": "r²SCAN", "program": "our DFT code", "known_error": "On oxides and halides in our tests, it missed measured formation enthalpies by 0.07 eV per atom and volumes by 1% on average. Its competing phases and elements may have used any of our builds. Put on one zero, their energies agreed within 0.13 meV per atom in nine of ten, but about one magnetic run in fifty ended in another state."}, "notes": ["The values with spin–orbit coupling rest on a further run, with no atom moved. All the others leave it out. In our tests on six compounds, our DFT code and VASP differed by 0.01 eV per atom on average in the coupling's effect on the formation energy.", "The hull is built from a list of measured and predicted phases of these elements, in the same method. Most of those were relaxed by a learned potential and then loosely by DFT, which in a few left the potential's cell as it was.", "In our tests the cohesive energies of 22 transition metals missed by 0.4 eV per atom on average, and a compound carries its elements' errors in proportion.", "Without spin–orbit coupling, which lowers free atoms of Tl, Pb, Bi and Po, the cohesive energy is too high.", "A label such as V1 counts that element's sites, in the structure's order.", "The formation energy is relative to hcp Tl, bcc Ta, bcc V and O₂ molecules.", "Our list of phases has no other structure of this formula, so none was compared.", "In our tests on thirteen oxides of pentavalent V, the gap in r²SCAN was from 13% narrower than the measured one to 30% wider, and more often wider."], "values": {"formation_energy_eV_per_atom": -2.546, "energy_above_hull_meV_per_atom": 0, "cohesive_energy_eV_per_atom": 6.06, "band_gap_eV": 3.08, "gap_is_direct": false, "least_direct_gap_eV": 3.09, "density_g_per_cm3": 5.41, "volume_Å3_per_atom": 15.73, "magnetic_order": "none", "formation_energy_with_spin_orbit_eV_per_atom": -2.529, "band_gap_with_spin_orbit_eV": 3.06, "least_direct_gap_with_spin_orbit_eV": 3.07, "dimensions_of_bonding": 3, "is_polar": false, "nearest_neighbours_Å": {"V–O": 1.61, "Ta–O": 1.96, "Tl–O": 2.67}, "neighbours": {"Tl": "6 O at 2.67 to 3.02 Å [4 more O at 3.58 to 3.59 Å]", "Ta": "6 O (1 at 1.96, 2 at 1.97 and 3 at 1.98 Å) [TaO₆ octahedron]", "V1 and V2": "4 O at 1.61 to 1.75 Å [VO₄ tetrahedron]", "O1, O2 and O6": "1 V at 1.72 to 1.75 Å and 1 Ta at 1.96 to 1.98 Å (V–O–Ta 142 to 169°)", "O3": "1 V at 1.61 Å and 1 Tl at 2.67 Å (V–O–Tl 160°)", "O4": "1 V at 1.63 Å and 3 Tl (1 at 2.72 and 2 at 3.00 Å)", "O5": "1 V at 1.74 Å, 1 Ta at 1.98 Å (V–O–Ta 149°) and 1 Tl at 3.02 Å"}, "shortest_distances_of_other_pairs_Å": {"Ta–V": 3.51, "Tl–V": 3.65}, "lowest_mixture_of_other_formulas": [{"formula": "TaVO5", "space_group": "Pnma", "share_of_atoms": 0.583, "formation_energy_eV_per_atom": -2.834, "structure_is_from": "the Materials Project"}, {"formula": "Tl3V5O14", "space_group": "P31m", "share_of_atoms": 0.262, "formation_energy_eV_per_atom": -2.242, "structure_is_from": "the Materials Project"}, {"formula": "Tl4V2O7", "space_group": "P-3m1", "share_of_atoms": 0.155, "formation_energy_eV_per_atom": -1.869, "structure_is_from": "the Materials Project"}], "energy_above_that_mixture_meV_per_atom": -17}, "structure": {"cell": {"a": 15.009, "b": 5.601, "c": 8.978}, "sites": [["Tl", "4c", 0.0967, 0.25, 0.061], ["Ta", "4c", 0.1588, 0.25, 0.5043], ["V", "4c", 0.3383, 0.25, 0.2537], ["V", "4c", 0.4386, 0.25, 0.8152], ["O", "4c", 0.0357, 0.25, 0.5829], ["O", "4c", 0.2798, 0.25, 0.4225], ["O", "4c", 0.4441, 0.25, 0.2869], ["O", "4c", 0.4592, 0.25, 0.6365], ["O", "8d", 0.1233, 0.0045, 0.3572], ["O", "8d", 0.1898, 0.0013, 0.6501]], "relaxed_in": "r²SCAN", "before_relaxation": {"source": "a calculated one from the Materials Project", "space_group": "Pnma", "cell": {"a": 15.135, "b": 5.679, "c": 9.126}, "sites": [["Tl", "4c", 0.1054, 0.25, 0.0599], ["Ta", "4c", 0.1586, 0.25, 0.5053], ["V", "4c", 0.3401, 0.25, 0.256], ["V", "4c", 0.4378, 0.25, 0.8165], ["O", "4c", 0.0349, 0.25, 0.5779], ["O", "4c", 0.2807, 0.25, 0.4252], ["O", "4c", 0.4474, 0.25, 0.29], ["O", "4c", 0.4602, 0.25, 0.6373], ["O", "8d", 0.1258, 0.0046, 0.3582], ["O", "8d", 0.1885, 0.0024, 0.6514]]}}, "notes_on_the_results": {"notes": ["DFT reaches this structure both by itself and after a learned potential has taken the relaxation's first steps. No distortion of lower symmetry was looked for, except any that an order of spins or orbitals brings, so the crystal may be unstable against one.", "Through its 6 O, Tl shares edges with 2 Tl, 1 Ta and 2 V, and corners with 2 Tl (Tl–O–Tl 138°) and 2 V. Through its 6 O, Ta shares an edge with 1 Tl, and corners with 6 V. Through its 4 O, V1 shares corners with 1 Tl and 3 Ta. Through its 4 O, V2 shares edges with 2 Tl, and corners with 1 Tl and 3 Ta.", "The relaxed crystal is itself among the listed phases, one from the Materials Project, and the Materials Project or the COD lists a sample in its space group.", "No moments survive from a start with parallel spins.", "The band gap is indirect, from Γ to a point near k = (0, 0.24, 0). At their nearest, the two edges' k-points lie 0.27 Å⁻¹ apart. The least direct gap lies at a point near k = (0, 0.22, 0). Here k is in the reciprocal axes of the conventional cell."]}, "run_times": {"relaxation_and_ground_state": ["The learned potential PET-OMat, first guess at the structure, which DFT may not use (48 atoms): 22 s on 4 vCPUs (AMD EPYC).", "Our DFT code, r²SCAN single point, 2 runs (48 atoms, 12 k-points, spin-polarised): 16 to 19 s each on 16 vCPUs.", "Our DFT code, r²SCAN single point (48 atoms, 12 k-points): 24 s on 4 vCPUs (AMD EPYC).", "Our DFT code, r²SCAN relaxation, 4 runs (48 atoms): from 16 s (12 k-points, 4 steps) to 29 s (12 k-points, 10 steps) on 16 vCPUs (AMD EPYC), summing to 88 s.", "Our DFT code, r²SCAN single point with band energies, 3 runs (48 atoms, 12 k-points): from 17 s (bands at 15 k-points) to 30 s (bands at 37 k-points) on 16 vCPUs (AMD EPYC), summing to 75 s.", "Our DFT code, r²SCAN+SOC single point with band energies (48 atoms, 12 k-points, bands at 15 k-points): 50 s on 16 vCPUs (AMD EPYC).", "Together these used 69 vCPU-minutes."]}}